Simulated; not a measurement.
{"formula": "Cu2CdGeSe4", "space_group": "Pmn2_1", "property": "point defect", "of": {"defect": "Cu on Ge's site"}, "method": {"name": "HSE06 supercell at one k-point, with the atoms held where r²SCAN left them after a search in PBEsol, and corrected for its size", "program": "VASP 6.6.1, with our DFT code for the band gap and the permittivities, and pydefect 0.10.1 for the correction"}, "notes": ["Charges from +1 to −3 were calculated, in a supercell of 48 atoms whose images lie 9.6 Å apart. There, at one mean-value k-point, away from Γ, VASP relaxed 16 defect structures with PBEsol, and then, with r²SCAN, the best at each charge that the defect held. A relaxation stops, often at its first step in the second functional, once it is predicted to gain under 4 meV more in the first or 8 meV in the second, and that gain is counted. One that runs out of steps may have up to 50 meV left. The size correction (after Kumagai and Oba) uses a static permittivity of 12.0 to 12.6 by axis, from our DFT code's perturbation theory with r²SCAN. That functional gives this crystal a direct gap of only 0.21 eV, so the permittivity is a rough one, from a coarse k-mesh that avoids the points of high symmetry.", "VASP then ran HSE06 on four of the defect's structures and on the perfect cell, with the atoms held. Those are the states that were stable in r²SCAN or might become so, with any other spin that lay lowest in PBEsol but that neither of the two could hold, and the hybrid hasn't tested any other charge. The valence-band top is the perfect cell's highest level, moved by r²SCAN's step from its k-point to the true top, and the gap of 0.9 eV is HSE06's by our DFT code.", "Only the nearest neighbours are listed, so longer bonds may be left out.", "The remaining notes are on the crystal's structure and ground state.", "r²SCAN puts Cu's and Ag's filled d levels too high, so such a compound's gap is typically 0.6 to 1.1 eV too narrow, and can close."], "caution": "Some of these results are doubtful; see the notes after them.", "structure": {"cell": {"a": 8.102, "b": 6.891, "c": 6.62}, "sites": [["Cu", "4b", 0.2486, 0.1723, 0], ["Cd", "2a", 0, 0.3446, 0.4961], ["Ge", "2a", 0, 0.6745, 0.995], ["Se", "2a", 0, 0.3389, 0.8984], ["Se", "2a", 0, 0.7048, 0.3575], ["Se", "4b", 0.2336, 0.8463, 0.8627]], "relaxed_in": "r²SCAN", "starting_structure": "a calculated one from the Open Quantum Materials Database"}, "values": {"host_band_gap_eV": 0.94}, "ground_state": {"method": "r²SCAN", "program": "our DFT code", "energy_above_hull_meV_per_atom": 6, "magnetic_order": "none"}, "notes_on_the_results": {"notes": ["A carrier is widely spread in the hybrid. In so small a cell its exchange with itself and the size correction then make its level too deep, so that isn't settled.", "A charge of +1 isn't counted, since its last carriers are probably the band's own, which only so small a cell holds near the defect.", "As the Fermi level rises through the gap, the defect's charge seems to go from +1 to 0, then −1, then −2. (+1/0) isn't settled, and came out 0.02 eV above the valence-band top and 0.92 eV below the conduction-band bottom. (0/−1) lies 0.44 eV above the valence-band top and 0.50 eV below the conduction-band bottom. (−1/−2) lies 0.62 eV above the valence-band top and 0.32 eV below the conduction-band bottom.", "Counting from the valence-band top, the study from r²SCAN's energies, in the same gap, has (0/−1) at 0.76 eV. Not all of that study's levels are settled.", "At a charge of −2, with one unpaired electron and 50% of the atoms' spin on one Cu and one Se, it has 4 Se at 2.37 to 2.40 Å, where Ge had 4 Se at 2.40 Å. At a charge of −1, it has 4 Se at 2.38 Å, where Ge had 4 Se at 2.40 Å. At a charge of 0, with one unpaired electron and 53% of the atoms' spin on two Cu and two Se, it has 4 Se at 2.36 to 2.39 Å, where Ge had 4 Se at 2.40 Å. At a charge of +1, it has 4 Se at 2.34 to 2.39 Å, where Ge had 4 Se at 2.40 Å.", "At a charge of +1 a carrier has a wide orbital, which in so small a cell gains up to 0.12 eV too much by exchange with itself, so it may be bound that much less.", "Where Cu has a partly filled d or f shell, its levels are less sure, since its structures and spins come from semilocal functionals, and a hybrid too can misplace such a shell. Not every starting structure settled in the search for a distortion that traps a hole at a charge of −1, so a lower state at a charge of 0 may have been missed.", "The charge −1 is stable by only 0.09 eV, which is within this method's error, so it may not be stable at all.", "Another form of this crystal is 3 meV per atom lower, so this one may be unstable to a distortion that this supercell can't hold."], "on_the_method": {"known_error": "This sort of defect wasn't checked systematically, but donors' levels deeper than 0.1 eV were 0.3 eV from measured ones on average, and anion vacancies' 0.5 eV."}}, "run_times": {"this_property": ["Our DFT code, r²SCAN single point (16 atoms, 36 k-points): 26 s on 4 vCPUs (AMD EPYC).", "Our DFT code, HSE06 single point, 2 runs (16 atoms, 54 k-points): 4.3 to 4.7 min each on 16 vCPUs (AMD EPYC).", "Our DFT code, HSE06 single point with band energies (16 atoms, 54 k-points, bands at 4 k-points): 7.3 min on 16 vCPUs (AMD EPYC).", "Our DFT code, r²SCAN single point with band energies (16 atoms, 54 k-points, bands at 4 k-points): 33 s on 4 vCPUs (AMD EPYC).", "Our DFT code, r²SCAN DFPT permittivity and Born charges with their ground state (16 atoms, 36 k-points): 11 min on 16 vCPUs (AMD EPYC).", "Our DFT code, r²SCAN DFPT Γ-point phonons with their ground state (16 atoms, 36 k-points): 98 min on 16 vCPUs (AMD EPYC).", "pydefect, finite-size charge corrections, 20 runs: 1 to 3 s each on 4 vCPUs (AMD EPYC), summing to 45 s.", "Its runs, timed or not, include those on the perfect crystal, and the semilocal search for the defect's structures."]}}